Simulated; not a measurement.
{"material": "amorphous SiO₂/largely crystalline HfO₂ with an oxide layer of 75% Y and 25% Sc", "family": "dipole layers between amorphous silica and largely crystalline hafnia", "design": {"dopant": "Y", "codopant": "Sc", "share": 25}, "added_cations_1e14_per_cm2": {"Sc": 1.81, "Y": 5.44}, "method": "Learned potentials made this structure. NEP89 quenched the two films, and PET-MAD relaxed them, and then, with every mass set to 25 u, melted the middle of the stack at 5000 K, held it at 3200 K for 4.5 ps, cooled it to 1400 K in 9 ps and then to 100 K, and relaxed it. r²SCAN at 500 eV (PAW, Γ point, dipole correction) then relaxed it for up to 12 steps, towards 0.12 eV/Å. Atoms tagged 0 stayed where the potentials put them, and those tagged 2 moved as one body. The undoped stacks' and crystalline oxides' values were calculated beforehand in the DFT code, with the same PAW files. A threshold shift is the vacuum step of a blank, which is the same stack with a layer of HfO₂, less this stack's.", "check_against_measurements": "This method missed its check: for six elements, differences between mean shifts were 0.32 V off, where 0.25 was allowed and predicting no change gives 0.44. That supports a large change's direction, and not its size. The other quantities are unchecked. Measured with Sc alone, in other stacks: −0.05 V for a whole film of its oxide, with fixed charge taken out (Adachi et al., ECS Transactions 11(4), 157, 2007). Measured with Y alone, in other stacks: −0.14 V for 0.1 nm of its oxide, and −0.22 V for 0.7 nm (Zheng et al., IEEE Transactions on Electron Devices, 2022).", "limits": "There is no silicon channel, gate metal or fixed charge, and the layer was put at the interface by hand. The potentials have no explicit long-range electrostatics. PET-MAD's energies favour large dipoles more than r²SCAN's do, so it probably exaggerates differences between layers. The slab's free faces can set its gap. The melt's height is fixed by an assumed volume for each oxide, which the added thickness mostly repeats.", "note": "This is one small glass. Its step scatters from glass to glass by 0.6 to 1.2 V, depending on the layer, so only the mean of many is a prediction. A state's shares are as the DFT code divides it among the atoms, and another division would give other shares.", "zero_of_the_shifts": "The blank only adds HfO₂ to HfO₂, which should shift nothing, yet its vacuum step lies 0.26 ± 0.05 V from that of the stack with no layer, for an unknown cause. So the zero of these shifts is unsure by about that much, and those from the blank were mostly more negative than the measured ones.", "threshold_shift_of_all_cells_V": {"mean": -0.371, "standard_error": 0.071, "cells": 128, "mean_from_the_stack_with_no_layer": -0.106}, "r2SCAN": {"vacuum_step_hafnia_less_silica_eV": -1.02, "slab_gap_eV": 4.206, "highest_filled_state_shares": {"Si": 0.0, "O": 0.95, "Hf": 0.03, "Y": 0.01, "Sc": 0.0}, "lowest_empty_state_shares": {"Si": 0.01, "O": 0.44, "Hf": 0.2, "Y": 0.09, "Sc": 0.25}, "threshold_shift_V": -0.246, "largest_force_left_eV_per_angstrom": 0.095, "dopants": {"Sc": {"effective_coordination_number": 4.6, "oxygen_bond_angstrom": 2.064, "share_of_its_oxygens_on_Si": 0.2, "share_of_its_oxygens_on_Hf": 0.9}, "Y": {"effective_coordination_number": 5.35, "oxygen_bond_angstrom": 2.28, "share_of_its_oxygens_on_Si": 0.46, "share_of_its_oxygens_on_Hf": 0.65}}, "Si_O_Si_bridges": 42, "oxygens_on_one_Si": 12, "O_O_bonds": 0}, "structure_from_the_learned_potentials": {"cell_angstrom": [10.5, 10.5, 29.0], "elements": "Si O Si O O O O O O Si O O Si O O O Si O O O Si O O O Si O O O O O Si O Si Si Si Si Si Si O O O O O Si Si O O O Si O O Si O Si Si O O Si O Si O O O O Si O O O O O Si O O O O Hf O O O O Hf O O Hf O Hf Hf O O O O O Hf O Hf O Hf O Hf Hf Hf O Hf O Hf O Hf O Hf O O Hf O O Hf O Hf O O O O O O Hf Hf Hf Hf O O O O Hf O O O O O O O O O Hf O O Y O Y O O O O O Y O O Y O O Y Y Sc Sc O O", "tags": "11010110011110111000000011111010111100011100100100101001100110111001000112222112122212121111211211121212221122211211221112111221122222221111221211111111111111111111", "positions_angstrom": [[7.452, 4.084, 13.193], [10.016, 2.281, 11.493], [9.562, 9.841, 6.44], [8.256, 8.52, 13.385], [8.583, 8.67, 5.832], [8.225, 4.743, 14.45], [4.219, 1.926, 11.541], [3.155, 3.699, 7.995], [9.185, 4.072, 5.735], [3.903, 6.527, 10.889], [3.386, 10.259, 10.195], [10.135, 8.939, 11.495], [8.044, 7.528, 9.448], [2.905, 9.26, 7.728], [4.047, 7.836, 9.941], [7.469, 6.021, 9.552], [2.944, 8.945, 9.365], [1.441, 1.63, 7.431], [7.373, 2.01, 5.915], [2.531, 6.176, 7.445], [7.741, 3.559, 6.366], [5.068, 5.57, 7.725], [2.299, 7.861, 5.504], [6.284, 1.317, 8.186], [3.333, 0.604, 11.59], [1.29, 2.717, 9.662], [9.649, 7.489, 9.359], [5.4, 5.88, 11.238], [8.346, 0.211, 12.08], [8.574, 0.166, 7.457], [8.597, 9.129, 11.92], [7.752, 3.458, 8.022], [3.94, 0.05, 14.528], [6.892, 2.578, 9.088], [6.662, 5.107, 10.556], [8.534, 1.745, 11.688], [7.122, 0.737, 6.93], [2.515, 6.272, 5.827], [0.587, 4.054, 7.45], [3.743, 10.238, 12.941], [6.016, 3.752, 9.873], [3.366, 5.356, 9.868], [2.121, 0.061, 5.527], [1.067, 1.28, 5.862], [8.571, 8.884, 14.947], [4.037, 5.784, 5.35], [10.129, 0.573, 5.527], [1.555, 8.287, 9.857], [3.575, 5.255, 8.279], [0.416, 9.106, 6.952], [5.867, 4.018, 13.431], [7.108, 8.424, 6.531], [2.256, 1.771, 18.36], [5.492, 5.781, 6.164], [1.964, 9.177, 6.402], [7.662, 8.421, 10.773], [2.524, 0.358, 15.281], [1.657, 3.068, 8.167], [7.347, 8.009, 8.09], [1.091, 2.399, 11.219], [7.715, 4.743, 11.742], [6.373, 9.893, 6.372], [3.113, 6.233, 12.251], [1.785, 3.658, 11.916], [0.226, 7.709, 10.582], [0.985, 2.749, 5.153], [1.237, 5.369, 5.279], [7.737, 1.973, 10.314], [6.233, 7.219, 5.898], [6.572, 4.59, 5.838], [0.334, 4.105, 5.85], [6.425, 9.322, 17.428], [3.029, 3.99, 14.314], [2.374, 8.228, 22.027], [0.611, 3.295, 23.842], [4.122, 7.115, 22.314], [5.868, 5.708, 21.828], [3.607, 3.228, 16.692], [6.987, 2.469, 16.176], [7.627, 0.488, 23.779], [5.743, 0.226, 19.746], [4.118, 3.299, 23.84], [0.617, 0.486, 23.785], [4.116, 1.864, 22.315], [1.177, 3.778, 16.804], [0.622, 7.112, 22.32], [9.12, 0.356, 19.702], [7.614, 3.298, 23.838], [7.76, 4.501, 19.578], [0.138, 4.066, 19.484], [0.636, 6.885, 20.15], [0.431, 5.916, 15.221], [9.365, 4.448, 23.415], [1.754, 1.02, 11.74], [5.986, 5.772, 19.628], [2.361, 0.451, 21.83], [7.866, 8.204, 18.404], [4.679, 6.002, 15.817], [7.364, 2.948, 18.334], [2.364, 4.447, 23.415], [2.495, 0.365, 19.769], [5.866, 2.979, 22.02], [9.178, 5.76, 16.045], [4.115, 5.739, 23.781], [0.612, 1.861, 22.313], [4.129, 8.547, 23.842], [9.523, 5.614, 19.722], [9.477, 9.467, 18.246], [5.868, 4.449, 23.409], [7.622, 8.548, 23.84], [5.873, 8.231, 22.018], [2.429, 7.235, 19.239], [0.464, 1.293, 20.074], [9.366, 5.708, 21.834], [0.378, 2.605, 18.208], [2.824, 5.28, 18.573], [9.376, 9.7, 23.411], [9.376, 8.229, 22.026], [8.921, 3.99, 16.998], [2.243, 7.567, 17.251], [7.695, 6.978, 20.144], [0.627, 8.544, 23.847], [9.25, 6.614, 17.917], [6.224, 0.484, 16.222], [1.917, 2.469, 15.43], [7.618, 1.864, 22.309], [5.875, 9.697, 23.41], [7.952, 10.402, 15.293], [6.296, 6.816, 17.969], [5.87, 0.455, 21.828], [7.614, 5.74, 23.787], [7.622, 7.114, 22.314], [4.119, 0.488, 23.783], [2.364, 2.976, 22.03], [9.371, 0.454, 21.824], [2.359, 5.703, 21.832], [0.359, 1.308, 16.404], [7.468, 9.598, 19.877], [5.925, 1.337, 18.076], [4.164, 1.753, 20.189], [0.616, 5.736, 23.792], [2.374, 9.697, 23.415], [7.514, 1.706, 20.151], [9.365, 2.982, 22.022], [1.113, 5.28, 13.132], [9.01, 1.694, 18.175], [9.136, 2.264, 15.339], [10.104, 8.814, 15.353], [0.39, 3.037, 14.296], [4.267, 6.891, 20.151], [5.533, 4.071, 18.546], [1.612, 9.285, 19.022], [3.978, 3.913, 12.224], [4.872, 9.421, 15.307], [7.812, 7.615, 15.775], [0.935, 9.531, 16.85], [0.346, 6.43, 11.521], [4.898, 1.357, 14.874], [2.499, 5.56, 16.402], [5.222, 3.843, 15.516], [5.651, 7.646, 16.228], [3.615, 3.366, 18.643], [4.132, 9.666, 19.576], [8.019, 2.526, 13.067]]}, "structure_after_r2SCAN": {"cell_angstrom": [10.5, 10.5, 29.0], "elements": "Si O Si O O O O O O Si O O Si O O O Si O O O Si O O O Si O O O O O Si O Si Si Si Si Si Si O O O O O Si Si O O O Si O O Si O Si Si O O Si O Si O O O O Si O O O O O Si O O O O Hf O O O O Hf O O Hf O Hf Hf O O O O O Hf O Hf O Hf O Hf Hf Hf O Hf O Hf O Hf O Hf O O Hf O O Hf O Hf O O O O O O Hf Hf Hf Hf O O O O Hf O O O O O O O O O Hf O O Y O Y O O O O O Y O O Y O O Y Y Sc Sc O O", "tags": "11010110011110111000000011111010111100011100100100101001100110111001000112222112122212121111211211121212221122211211221112111221122222221111221211111111111111111111", "positions_angstrom": [[7.432, 4.156, 13.114], [9.991, 2.283, 11.472], [9.562, 9.841, 6.44], [8.231, 8.573, 13.317], [8.583, 8.67, 5.832], [8.195, 4.882, 14.336], [4.191, 2.001, 11.456], [3.155, 3.699, 7.995], [9.185, 4.072, 5.735], [3.92, 6.594, 10.858], [3.362, 10.327, 10.14], [10.102, 9.017, 11.426], [8.059, 7.522, 9.424], [2.905, 9.26, 7.728], [4.05, 7.895, 9.909], [7.498, 6.011, 9.482], [2.937, 8.989, 9.354], [1.441, 1.63, 7.431], [7.373, 2.01, 5.915], [2.531, 6.176, 7.445], [7.741, 3.559, 6.366], [5.068, 5.57, 7.725], [2.299, 7.861, 5.504], [6.284, 1.317, 8.186], [3.32, 0.674, 11.527], [1.256, 2.702, 9.642], [9.661, 7.519, 9.32], [5.423, 5.955, 11.172], [8.27, 0.248, 12.018], [8.574, 0.166, 7.457], [8.562, 9.175, 11.854], [7.752, 3.458, 8.022], [3.928, 0.19, 14.424], [6.859, 2.6, 9.072], [6.651, 5.138, 10.486], [8.501, 1.782, 11.664], [7.122, 0.737, 6.93], [2.515, 6.272, 5.827], [0.587, 4.054, 7.45], [3.756, 10.303, 12.854], [5.971, 3.789, 9.82], [3.378, 5.397, 9.862], [2.121, 0.061, 5.527], [1.067, 1.28, 5.862], [8.548, 9.026, 14.851], [4.037, 5.784, 5.35], [10.129, 0.573, 5.527], [1.554, 8.343, 9.851], [3.575, 5.255, 8.279], [0.416, 9.106, 6.952], [5.846, 4.092, 13.326], [7.108, 8.424, 6.531], [2.273, 1.959, 18.188], [5.492, 5.781, 6.164], [1.964, 9.177, 6.402], [7.645, 8.418, 10.732], [2.509, 0.501, 15.156], [1.657, 3.068, 8.167], [7.347, 8.009, 8.09], [1.064, 2.43, 11.205], [7.715, 4.77, 11.654], [6.373, 9.893, 6.372], [3.121, 6.317, 12.21], [1.756, 3.714, 11.85], [0.215, 7.773, 10.552], [0.985, 2.749, 5.153], [1.237, 5.369, 5.279], [7.703, 2.03, 10.303], [6.233, 7.219, 5.898], [6.572, 4.59, 5.838], [0.334, 4.105, 5.85], [6.406, 9.531, 17.312], [2.995, 4.158, 14.211], [2.376, 8.449, 21.848], [0.613, 3.516, 23.664], [4.125, 7.335, 22.135], [5.871, 5.929, 21.65], [3.601, 3.402, 16.546], [6.991, 2.634, 16.025], [7.629, 0.709, 23.6], [5.752, 0.422, 19.568], [4.121, 3.52, 23.662], [0.62, 0.706, 23.606], [4.119, 2.084, 22.137], [1.178, 3.941, 16.674], [0.625, 7.332, 22.142], [9.123, 0.552, 19.526], [7.617, 3.518, 23.66], [7.751, 4.711, 19.424], [0.126, 4.268, 19.327], [0.627, 7.091, 19.974], [0.415, 6.062, 15.134], [9.368, 4.668, 23.237], [1.744, 1.065, 11.734], [5.996, 5.97, 19.463], [2.364, 0.672, 21.652], [7.866, 8.41, 18.247], [4.693, 6.158, 15.692], [7.361, 3.148, 18.193], [2.367, 4.667, 23.237], [2.503, 0.554, 19.598], [5.869, 3.2, 21.842], [9.152, 5.944, 15.915], [4.118, 5.959, 23.603], [0.615, 2.082, 22.135], [4.131, 8.767, 23.664], [9.524, 5.818, 19.561], [9.481, 9.665, 18.085], [5.87, 4.669, 23.231], [7.625, 8.768, 23.661], [5.876, 8.452, 21.84], [2.436, 7.416, 19.081], [0.468, 1.498, 19.898], [9.368, 5.928, 21.656], [0.383, 2.787, 18.083], [2.815, 5.454, 18.434], [9.378, 9.92, 23.233], [9.379, 8.45, 21.848], [8.894, 4.191, 16.863], [2.274, 7.743, 17.097], [7.692, 7.19, 19.977], [0.63, 8.765, 23.669], [9.248, 6.812, 17.764], [6.214, 0.666, 16.08], [1.92, 2.62, 15.325], [7.62, 2.084, 22.131], [5.878, 9.917, 23.232], [7.939, 10.543, 15.163], [6.303, 7.014, 17.82], [5.872, 0.675, 21.65], [7.616, 5.961, 23.609], [7.625, 7.335, 22.136], [4.122, 0.709, 23.605], [2.366, 3.196, 21.852], [9.374, 0.675, 21.645], [2.361, 5.924, 21.654], [0.371, 1.471, 16.285], [7.48, 9.806, 19.722], [5.903, 1.555, 17.915], [4.171, 1.965, 20.016], [0.619, 5.957, 23.614], [2.376, 9.918, 23.237], [7.514, 1.914, 19.976], [9.367, 3.202, 21.843], [1.092, 5.336, 13.086], [9.007, 1.888, 17.998], [9.142, 2.418, 15.255], [10.082, 8.942, 15.245], [0.383, 3.195, 14.189], [4.277, 7.097, 19.972], [5.54, 4.288, 18.34], [1.611, 9.477, 18.866], [3.943, 3.983, 12.144], [4.859, 9.59, 15.222], [7.774, 7.794, 15.7], [0.946, 9.697, 16.697], [0.322, 6.502, 11.493], [4.866, 1.516, 14.734], [2.511, 5.721, 16.264], [5.236, 4.014, 15.421], [5.608, 7.827, 16.116], [3.633, 3.539, 18.494], [4.14, 9.876, 19.399], [8.003, 2.595, 13.028]]}, "run_times": ["melt and quench of 2 cells with the learned potential PET-MAD, 64 runs (164 atoms): 2,374 to 6,176 s each on 4 vCPUs (AMD EPYC, Intel Xeon).", "r²SCAN relaxation, 128 runs (164 atoms): 116 to 1,543 s each on 16 vCPUs (AMD EPYC, Intel Xeon).", "HSE06 single point, 4 runs (164 atoms): 417 to 856 s each on 16 vCPUs (AMD EPYC, Intel Xeon)."]}